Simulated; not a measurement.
{"formula": "Zn28In", "space_group": "I-43m", "property": "optical response and colour of a metal", "method": {"name": "r²SCAN", "program": "dft", "known_error": "In our tests on 21 metals, its reflectance near 633 nm missed the measured one by 4 percentage points in the median, but by 19 to 28 in copper, TiN and AuAl₂, and in an earlier test by 38 in VN."}, "notes": ["The spectrum is that of independent particles, without local fields or spin–orbit coupling. The free electrons' damping isn't calculated, but taken as 0.1 eV. The transitions between bands are smeared by 0.1 eV, and their lifetimes, which would smooth peaks and dips, are left out.", "A reflectance is a flat surface's at normal incidence, and the colour is that of its mirror reflection in daylight. They and ε are means over polarisations. The film is free-standing and has that mean ε, and the sunlight is AM1.5G. The sphere is far smaller than the wavelength, and a value for a range is a mean over photon energy.", "The lowest plasmon is taken as the first energy at which ε₁ rises through zero with an ε₂ under 2, or under 5 if that zero is sharp. The strongest peak of energy loss can lie far higher. Over 8 eV ε₁ often grazes zero, so the plasmon can be many eV wide, and another zero could have counted. Its energy hasn't been tested against measurement."], "values": {"unscreened_plasma_energy_of_free_electrons_eV": 7.96, "lowest_plasmon_eV": 11.94, "interband_onset_eV": null, "reflectance_percent": {"450 nm": 89, "550 nm": 86, "633 nm": 86, "650 nm": 86}, "permittivity_at_633_nm": {"ε1": -41, "ε2": 24}, "interband_ε2": {"0.5 eV": 152, "0.75 eV": 77, "1 eV": 42, "1.25 eV": 50, "1.5 eV": 41, "2 eV": 22, "3 eV": 6.2, "5 eV": 1.3}, "plasmonic_quality_−ε1/ε2_at_633_nm": 1.7, "colour_CIELAB": {"L*": 95, "a*": 0, "b*": -1, "C*": 1}, "sunlight_absorbed_by_an_opaque_piece_percent": 12, "daylight_through_a_10_nm_film_percent": 10, "absorption_of_a_small_sphere_in_water_um2_per_um3": {"400 to 700 nm": 3.8, "700 to 1350 nm": 1.2}, "mean_interband_ε2_from_800_to_2500_nm": 63}, "structure": {"cell": {"a": 9.523}, "sites": [["Zn", "8c", 0.1823, 0.1823, 0.1823], ["Zn", "24g", 0.097, 0.097, 0.7114], ["Zn", "24g", 0.1337, 0.1337, 0.4475], ["In", "2a", 0, 0, 0]], "relaxed_in": "r²SCAN", "starting_structure": "a calculated one from the Open Quantum Materials Database"}, "ground_state": {"method": "r²SCAN", "program": "dft", "energy_above_hull_meV_per_atom": 68, "magnetic_order": "none"}, "notes_on_the_results": {"notes": ["With the transitions between bands, the lowest plasmon lies at 11.94 eV, where the mean ε₁ rises through zero and ε₂, with the free electrons' part, is 0.73.", "The mean ε₂ of the transitions between bands is already over 1 at 0.3 eV, the lowest energy that is looked at, so no onset is given. A clear window, in which it stays under 1 just above the plasmon, is looked for only where the plasmon lies under 5 eV.", "The absorption of a small sphere of it in water has no strong, clear peak between 0.5 and 5 eV, but rises to 62 μm² per μm³ by 5 eV. The sphere's plasmon needs ε₁ near −3.5 and a small ε₂."]}, "run_times": {"this_property": ["r²SCAN single point with independent-particle optics (29 atoms, 6×6×6 k-mesh, 314 bands, k·p interpolation between the k-points): 71 s on 16 vCPUs (Intel Xeon)."]}}